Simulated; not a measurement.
{"formula": "GaNb2F11", "space_group": "Ibam", "property": "Bader charges", "method": {"name": "r²SCAN, with Bader's analysis of the density", "program": "our DFT code", "known_error": "In our tests on over 100 crystals, our DFT code's and VASP's mean charges of an element differed by 0.01 e in the median, and by about 0.3 e at most, in perchlorates, where our DFT code's match a calculation with all the electrons."}, "notes": ["Sites are numbered by element in the order of the structure's list, and are given only where an element's atoms differ by 0.05 e or more.", "A Bader charge is not an oxidation state: in a salt it's usually smaller, and in an alloy it also counts how the atoms share the space.", "Our own script averages the atoms' charges, and gives any maximum of the density on a bond between two like atoms of a non-metal or metalloid to those atoms.", "The remaining notes are on the crystal's structure and ground state.", "The gap of a halide in r²SCAN is typically 25 to 35% too narrow, by our tests."], "values": {"mean_charges_e": {"Ga": 1.01, "Nb": 3.14, "F": -0.66}, "charges_of_unlike_sites_e": {"F1": -0.71, "F2": -0.68, "F3": -0.66, "F4": -0.65}, "mean_basin_volumes_Å3": {"Ga": 21.6, "Nb": 8.7, "F": 15.2}}, "structure": {"cell": {"a": 7.945, "b": 10.219, "c": 11.53}, "sites": [["Ga", "4a", 0, 0, 0.25], ["Nb", "8j", 0.1113, 0.3154, 0], ["F", "4d", 0.5, 0, 0], ["F", "8j", 0.1316, 0.7095, 0], ["F", "16k", 0.1008, 0.1823, 0.1142], ["F", "16k", 0.2358, 0.402, 0.1158]], "relaxed_in": "r²SCAN", "starting_structure": "a calculated one from the Alexandria database"}, "ground_state": {"method": "r²SCAN", "program": "our DFT code", "energy_above_hull_meV_per_atom": 69, "magnetic_order": "none"}, "notes_on_the_results": {"notes": ["The basins leave out 12% of the cell, where the density is under 0.001 electrons per bohr³."]}, "run_times": {"this_property": ["Our DFT code, r²SCAN single point with Bader charges (28 atoms, 96 k-points): 17 s on 16 vCPUs (AMD EPYC)."]}}